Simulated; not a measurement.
{"formula": "ScInS2", "space_group": "R-3m", "property": "electronic permittivity and Born charges", "method": {"name": "HSE06 perturbation theory, with the ions held, on the structure from r²SCAN", "program": "dft", "known_error": "In our tests of HSE06 on 19 crystals without moments, the electronic permittivity was typically 2% from the measured one, and at worst 35% too low."}, "notes": ["The indices and the reflectance, at normal incidence, hold well below the gap and above the vibrations, and the polarisability is by Clausius and Mossotti's relation. A single permittivity is a mean over directions, and the single index and the reflectance follow from the mean electronic permittivity. The principal indices are listed lowest first, and the birefringence is their spread.", "Tensors have x along a and y in the plane of a and b, and a Born tensor is that of the atom at its site's listed position, with a row for each direction of the field.", "The structure's stability wasn't tested in HSE06."], "caution": "Some of these results are doubtful; see the notes after them.", "values": {"electronic_permittivity": 8.71, "refractive_index": 2.95, "principal_refractive_indices": [2.893, 2.893, 3.065], "birefringence": 0.171, "reflectance_below_the_gap": 0.244, "electronic_polarisability_Å3_per_formula_unit": 15.6, "electronic_permittivity_tensor": [[8.37, 0, 0], [0, 8.37, 0], [0, 0, 9.39]], "born_charges_e": [{"site": "Sc", "mean": 3.76, "tensor": [[4.23, 0, 0], [0, 4.23, 0], [0, 0, 2.84]]}, {"site": "In", "mean": 2.59, "tensor": [[1.98, 0, 0], [0, 1.98, 0], [0, 0, 3.81]]}, {"site": "S", "mean": -3.18, "tensor": [[-3.11, 0, 0], [0, -3.11, 0], [0, 0, -3.32]]}]}, "structure": {"cell": {"a": 3.753, "c": 22.289}, "sites": [["Sc", "3a", 0, 0, 0], ["In", "3b", 0, 0, 0.5], ["S", "6c", 0, 0, 0.2691]], "relaxed_in": "r²SCAN", "starting_structure": "a calculated one from the Alexandria database"}, "ground_state": {"method": "r²SCAN", "program": "dft", "energy_above_hull_meV_per_atom": 49, "magnetic_order": "none"}, "notes_on_the_results": {"notes": ["Those differ slightly, which adds to the error of any difference between the runs, and can by itself fail a check.", "The field's k-mesh was a little too coarse. So HSE06's response is corrected by two thirds of the change that r²SCAN shows from that mesh to a converged one, since HSE06's electronic permittivity changed by about that share in our tests. Uncorrected, the mean electronic permittivity is 8.43.", "Where the gap without exact exchange is narrow or closed, as it is here, HSE06's electronic permittivity can be far off.", "The remaining notes are on the crystal's structure and ground state.", "Another structure of this formula, one built by analogy with a form of TlScS₂, in space group P6_3/mmc, lies 7 meV per atom below the crystal.", "At its size, the gap in r²SCAN is typically 20 to 40% too narrow, by our tests, and can be under half the real one."]}, "run_times": {"this_property": ["HSE06 single point (4 atoms, 64 k-points): 7 s on 16 vCPUs (Intel Xeon).", "HSE06 DFPT permittivity and Born charges with their ground state (4 atoms, 64 k-points): 9.3 min on 16 vCPUs (Intel Xeon).", "r²SCAN DFPT permittivity and Born charges with their ground state (4 atoms, 64 k-points): 31 s on 4 vCPUs (Intel Xeon).", "r²SCAN DFPT permittivity and Born charges with their ground state (4 atoms, 196 k-points, further k-points of its own for the field's response): 33 s on 4 vCPUs (AMD EPYC).", "Together these used 2.6 vCPU-hours."]}}